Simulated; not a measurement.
{"formula": "BiInSe2", "space_group": "R3m", "property": "band gap's change with temperature", "method": {"name": "the non-adiabatic theory of Allen, Heine and Cardona, with r²SCAN's electrons and harmonic phonons from displaced atoms in a supercell", "program": "VASP 6.6.1, with our DFT code for the Born charges, the electronic permittivity and the expansion's effect on the gap; UPET 0.3.1 for the learned potentials; phonopy 4.13.0 to test the phonons; and our own scripts for the force constants, the longest polar waves, Fröhlich's estimate and the expansion", "known_error": "In our tests on tetrahedral group IV, III–V and II–VI semiconductors, 12 slopes near 300 K were typically 12% off measurement, mostly too gentle, and 15 zero-point shifts 40% off (most against the values in Miglio et al., arXiv:2011.12765), mostly too large in size, but other crystals may err far more: in LiH the method missed nearly all of the gap's measured fall from 0 to 300 K."}, "notes": ["Each shift, and each change of the cell, is from the static crystal, whose atoms are at rest. A band edge's shift is positive upward in energy. The edges' wave vectors are the ground state's, and a real or warm crystal may order its valleys otherwise. Excitons, spin–orbit coupling and the phonons' anharmonicity are left out.", "The thermal expansion is by the quasi-harmonic approximation to first order, in the learned potential PET-OMAD, on a structure that the potential relaxed and DFT didn't. Its strains are put on the cell that is given, and DFT gives their effect on the gap.", "The phonons were calculated in one supercell, of 108 atoms and with one wave vector for its electrons, and interpolated to a mesh of 22×22×22, with a correction for longer polar waves.", "The interpolation has the atoms' dipoles but not their quadrupoles, which overstates the piezoelectric coupling to sound, and can steepen the gap's fall by a few hundredths of a meV/K.", "With Bi, spin–orbit coupling can change an edge and its shift.", "The vibrations are calculated without rVV10, in the cell that was relaxed with it.", "Fröhlich's binding, αħω, is what the field of the polar phonons alone would give a carrier at its band edge, and is only for comparison. Its mass is the square of the mean of √m over directions and over the edge's bands, a polar phonon's energy from the edge.", "A band edge's k is in the reciprocal vectors of the cell that is given.", "The remaining notes are on the crystal's structure and ground state.", "The ground state's two gaps alone don't show whether spin–orbit coupling has inverted the bands.", "Without spin–orbit coupling, the gap in r²SCAN+rVV10 of a compound of Pb, Bi or Po can be far wider than the real one, as it is in PbTe and Bi₂Te₃.", "With spin–orbit coupling a gap in r²SCAN+rVV10 is usually too narrow, unless the bands are inverted, so it needn't be nearer the real one than the gap without."], "caution": "Some of these results are doubtful; see the notes after them.", "values": {"slope_at_300_K_meV_per_K": null, "zero_point_shift_meV": null, "shift_at_300_K_meV": null, "change_from_0_to_300_K_meV": null, "band_gap_at_300_K_in_r²SCAN+rVV10_eV": null, "by_vibrations_at_a_fixed_lattice": {"slope_at_300_K_meV_per_K": -0.21, "zero_point_shift_meV": -32, "shift_at_300_K_meV": -83}, "valence_edge_at_a_fixed_lattice": {"at": "a point near k = (0.02, 0.02, 0)", "slope_at_300_K_meV_per_K": -0.07, "zero_point_shift_meV": 8, "shift_at_300_K_meV": -12}, "conduction_edge_at_a_fixed_lattice": {"at": "a point near k = (0.03, 0.01, 0)", "slope_at_300_K_meV_per_K": -0.28, "zero_point_shift_meV": -24, "shift_at_300_K_meV": -95}, "frohlich_coupling": {"hole": 0.57, "electron": 0.55}, "frohlich_binding_meV": {"hole": 10, "electron": 10}, "frohlich_mass_m_e": {"hole": 0.29, "electron": 0.28}, "mean_electronic_permittivity": 19.0, "mean_static_permittivity": 64.6, "mean_polar_phonon_meV": 18, "mean_phonon_meV": 11, "rms_displacement_along_one_axis_pm": {"Se": {"0 K": 4.9, "300 K": 13.1}, "In": {"0 K": 5.4, "300 K": 17.0}, "Bi": {"0 K": 3.9, "300 K": 12.8}}}, "structure": {"cell": {"a": 4.157, "c": 23.44}, "sites": [["Bi", "3a", 0, 0, 0], ["In", "3a", 0, 0, 0.1759], ["Se", "3a", 0, 0, 0.4023], ["Se", "3a", 0, 0, 0.5879]], "relaxed_in": "r²SCAN+rVV10", "starting_structure": "a calculated one from the Alexandria database"}, "ground_state": {"method": "r²SCAN+rVV10", "program": "our DFT code", "energy_above_hull_meV_per_atom": 115, "band_gap_eV": 0.53, "band_gap_with_spin_orbit_eV": 0.21, "magnetic_order": "none"}, "notes_on_the_results": {"notes": ["The expansion changes the volume by +0.37% at 0 K and +2.22% at 300 K, by which temperature it has changed a by +0.06% and c by +2.08%.", "That would move the gap by +17 meV at 0 K and +127 meV at 300 K, with a slope of +0.463 meV/K.", "A second learned potential, PET-MAD, gives its own expansion, likewise of a structure that it relaxed, which moves the gap by +1 meV at 0 K and +30 meV at 300 K, with a slope of +0.106 meV/K.", "The two potentials differ too much for either to be trusted.", "With that expansion the gap's shifts at 0 and 300 K would be −16 and +44 meV, with a slope of +0.258 meV/K. Those totals are too unsure to be among the values, and the shifts at a fixed lattice aren't those of a real crystal.", "Halving that mesh moves the shifts at 0 and 300 K by 3 and 7 meV, and the slope by 0.04 meV/K.", "The valence edge's shift was taken 0.05 Å⁻¹ from it, at the nearest point that the sums' meshes hold, which makes it less sure.", "The conduction edge's shift was taken 0.06 Å⁻¹ from it, at the nearest point that the sums' meshes hold, which makes it less sure.", "In VASP's runs for the vibrations, the gap between the wave vectors of the ground state's edges is 0.54 eV before any shift.", "The remaining notes are on the crystal's structure and ground state.", "Another structure of this formula, one built by analogy with a form of TlBiSe₂, in space group R-3m, lies 26 meV per atom below the crystal."]}, "run_times": {"this_property": ["Our DFT code, r²SCAN single point (4 atoms, 392 k-points): 13 s on 4 vCPUs (Intel Xeon).", "Our DFT code, r²SCAN DFPT permittivity and Born charges with their ground state (4 atoms, 392 k-points, further k-points of its own for the field's response): 32 s on 16 vCPUs (AMD EPYC).", "The learned potential PET-OMAD, relaxation, and quasi-harmonic phonons in supercells (4-atom unit cell): 27 s on 4 vCPUs (AMD EPYC).", "Our DFT code, r²SCAN+rVV10 single point, 7 runs (4 atoms, 392 k-points): 12 to 16 s each on 4 vCPUs (Intel Xeon), summing to 98 s.", "Our DFT code, r²SCAN+rVV10 single point with band energies, 13 runs (4 atoms, 242 k-points): from 6 s (bands at 11 k-points) to 20 s (bands at 41 k-points) on 4 vCPUs, summing to 2.6 min.", "The learned potential PET-MAD, relaxation, and quasi-harmonic phonons in supercells (4-atom unit cell): 41 s on 4 vCPUs (AMD EPYC)."]}}